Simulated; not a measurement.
{"formula": "ScMg2Cu", "space_group": "I4/mmm", "property": "relaxed structure and formation energy", "method": {"name": "r²SCAN", "program": "dft", "known_error": "On alloys and other crystals with few anions or none in our tests, it missed measured formation enthalpies by 0.05 eV per atom and volumes by 1.5% on average. Its competing phases and elements may have used any of our builds. Put on one zero, their energies agreed within 0.13 meV per atom in nine of ten, but about one magnetic run in fifty ended in another state."}, "notes": ["A learned potential took the relaxation's first steps, and DFT finished it. No distortion of lower symmetry was looked for, except any that an order of spins or orbitals brings, so the crystal may be unstable against one.", "The hull is built from a list of measured and predicted phases of these elements, in the same method. Most of those were relaxed by a learned potential and then loosely by DFT, which in a few left the potential's cell as it was.", "In our tests the cohesive energies of 22 transition metals missed by 0.4 eV per atom on average, and a compound carries its elements' errors in proportion.", "The states at the Fermi level are averaged over about 0.1 eV.", "A label such as Mg1 counts that element's sites, in the structure's order.", "The formation energy is relative to hcp Sc (ferromagnetic in r²SCAN, unlike the real metal; the moments lower that metal by about 40 meV per Sc atom), hcp Mg and fcc Cu.", "Our list of phases has no other structure of this formula, so none was compared."], "structure": {"cell": {"a": 4.473, "c": 15.62}, "sites": [["Sc", "4e", 0, 0, 0.1515], ["Mg", "4c", 0, 0.5, 0], ["Mg", "4e", 0, 0, 0.3532], ["Cu", "4d", 0, 0.5, 0.25]], "relaxed_in": "r²SCAN", "before_relaxation": {"source": "a calculated one from the Alexandria database", "space_group": "I4/mmm", "cell": {"a": 4.492, "c": 15.691}, "sites": [["Sc", "4e", 0, 0, 0.15], ["Mg", "4c", 0, 0.5, 0], ["Mg", "4e", 0, 0, 0.3532], ["Cu", "4d", 0, 0.5, 0.25]]}}, "values": {"formation_energy_eV_per_atom": -0.128, "energy_above_hull_meV_per_atom": 17, "cohesive_energy_eV_per_atom": 2.96, "band_gap_eV": 0.0, "states_at_fermi_level_per_eV_per_atom": 0.7, "unenhanced_sommerfeld_coefficient_mJ_per_K2_per_mol_of_atoms": 1.66, "density_g_per_cm3": 3.34, "volume_Å3_per_atom": 19.53, "magnetic_order": "none", "dimensions_of_bonding": 3, "is_polar": false, "nearest_neighbours_Å": {"Sc–Cu": 2.71, "Mg–Cu": 2.76, "Mg–Mg": 3.16}, "neighbours": {"Sc": "4 Cu at 2.71 Å and 9 Mg (1 at 3.15, 4 at 3.16 and 4 at 3.26 Å)", "Mg1": "8 Mg (4 at 3.16 and 4 at 3.20 Å) and 4 Sc at 3.26 Å [cuboctahedron]", "Mg2": "4 Cu at 2.76 Å, 5 Sc (1 at 3.15 and 4 at 3.16 Å) and 4 Mg at 3.20 Å", "Cu": "4 Sc at 2.71 Å, 4 Mg at 2.76 Å and 4 Cu at 3.16 Å"}, "lowest_mixture_of_other_formulas": [{"formula": "ScMg4Cu", "space_group": "Cmmm", "share_of_atoms": 0.643, "formation_energy_eV_per_atom": -0.1, "structure_is_by_analogy": true}, {"formula": "Sc2MgCu2", "space_group": "P4/mbm", "share_of_atoms": 0.357, "formation_energy_eV_per_atom": -0.224, "structure_is_by_analogy": true}], "energy_above_that_mixture_meV_per_atom": 17}, "notes_on_the_results": {"notes": ["The relaxed crystal is itself among the listed phases, one from Alexandria.", "No lower state came from starting with parallel or opposed spins."]}, "run_times": {"relaxation_and_ground_state": ["The learned potential PET-MAD, first guess at the structure, which DFT may not use (8 atoms): 10 s on 4 vCPUs (AMD EPYC).", "r²SCAN single point, 12 runs: from 6 s (8 atoms, 243 k-points, light settings) to 38 s (16 atoms, 128 k-points, spin-polarised, light settings) on 4 vCPUs, summing to 3.1 min.", "r²SCAN relaxation (8 atoms, 243 k-points, 7 steps): 16 s on 4 vCPUs (Intel Xeon 6975P-C).", "r²SCAN single point with band energies (8 atoms, 400 k-points, bands at 172 k-points): 30 s on 4 vCPUs (Intel Xeon Platinum 8488C).", "Together these used 16 vCPU-minutes."]}}